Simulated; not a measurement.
{"formula": "Zr4Ag3", "space_group": "I4/mmm", "property": "Bader charges", "method": {"name": "r²SCAN, with Bader's analysis of the density", "program": "our DFT code", "known_error": "In our tests on over 100 crystals, our DFT code's and VASP's mean charges of an element differed by 0.01 e in the median, and by about 0.3 e at most, in perchlorates, where our DFT code's match a calculation with all the electrons."}, "notes": ["Sites are numbered by element in the order of the structure's list, and are given only where an element's atoms differ by 0.05 e or more.", "A Bader charge is not an oxidation state: in a salt it's usually smaller, and in an alloy it also counts how the atoms share the space.", "Our own script averages the atoms' charges, and gives any maximum of the density on a bond between two like atoms of a non-metal or metalloid to those atoms.", "Electrons between the atoms, as in an electride, count as an atom's unless the density has a maximum there."], "caution": "Some of these results are doubtful; see the notes after them.", "structure": {"cell": {"a": 3.385, "c": 25.192}, "sites": [["Zr", "4e", 0, 0, 0.1526], ["Zr", "4e", 0, 0, 0.4263], ["Ag", "2a", 0, 0, 0], ["Ag", "4e", 0, 0, 0.2803]], "relaxed_in": "r²SCAN", "starting_structure": "a calculated one from the Alexandria database"}, "values": {"mean_charges_e": {"Zr": null, "Ag": -0.91}, "charges_of_unlike_sites_e": {"Ag1": -1.23, "Ag2": -0.75}, "mean_basin_volumes_Å3": {"Zr": 18.8, "Ag": 22.1}, "electrons_outside_the_atoms_per_formula_unit": null}, "ground_state": {"method": "r²SCAN", "program": "our DFT code", "energy_above_hull_meV_per_atom": 16, "magnetic_order": "none"}, "notes_on_the_results": {"notes": ["The density has maxima away from the nuclei, whose 0.56 electrons per formula unit belong to no atom.", "Some are so faint that a small change of the density could remove them. Zr has +0.82 e with them and about +0.68 without, so its charge is not settled.", "The basins leave out 2% of the cell, where the density is under 0.001 electrons per bohr³ or belongs to no atom."]}, "run_times": {"this_property": ["Our DFT code, r²SCAN single point with Bader charges (7 atoms, 675 k-points): 31 s on 4 vCPUs (AMD EPYC)."]}}